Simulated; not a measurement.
{"formula": "CsAmI3", "space_group": "Cmcm", "property": "relaxed structure and formation energy", "method": {"name": "r²SCAN+rVV10", "program": "dft", "known_error": "On compounds of Pa to Cm in our tests, with or without rVV10, it missed over 50 measured formation enthalpies by 0.07 to 0.08 eV per atom and 147 volumes by 2.2% on average."}, "notes": ["DFT took every step of the relaxation. No distortion of lower symmetry was looked for, except any that an order of spins or orbitals brings, so the crystal may be unstable against one.", "The values with spin–orbit coupling rest on a further run, with no atom moved and the spins started along c. All the others leave it out. With Pa to Cm we haven't tested the coupling's effect on the formation energy against measurement, and it can differ much between functionals and between programs.", "The hull is built from a list of measured and predicted phases of these elements, in the same method. Most of those were relaxed by a learned potential and then loosely by DFT, which in a few left the potential's cell as it was.", "In our tests the cohesive energies of Th to Cm missed by up to 1 eV per atom.", "The density takes Am's mass number as 243.", "A label such as I1 counts that element's sites, in the structure's order.", "Nearly all the compounds of Am from which the hull is built are copies of like elements' compounds, so a missing competing phase is likelier than usual.", "In our tests against measurement, r²SCAN bound trivalent americium too weakly, by about 0.8 eV for each Am atom, and tetravalent by 0.4. So it can make americium divalent where it really isn't.", "Americium has no stable isotope, so this crystal is radioactive.", "Its two gaps alone don't show whether spin–orbit coupling has inverted the bands.", "With spin–orbit coupling a gap in r²SCAN+rVV10 is usually too narrow, unless the bands are inverted, so it needn't be nearer the real one than the gap without.", "r²SCAN+rVV10 can choose the wrong magnetic order, or give one to a crystal that really has none."], "caution": "Some of these results are doubtful; see the notes after them.", "values": {"formation_energy_eV_per_atom": -1.711, "energy_above_hull_meV_per_atom": 6, "cohesive_energy_eV_per_atom": 3.26, "band_gap_eV": 0.83, "gap_is_direct": false, "least_direct_gap_eV": 0.86, "density_g_per_cm3": 5.57, "volume_Å3_per_atom": 45.11, "magnetic_order": "ferromagnetic", "kind_of_order_is_decided_in_this_method": false, "net_moment_μB_per_formula_unit": 7.0, "formation_energy_with_spin_orbit_eV_per_atom": -1.651, "band_gap_with_spin_orbit_eV": 0.2, "dimensions_of_bonding": 3, "is_polar": false, "nearest_neighbours_Å": {"Am–I": 3.19, "Cs–I": 3.83}, "neighbours": {"Cs": "8 I (2 at 3.83, 4 at 3.88 and 2 at 4.01 Å) [1 more I at 4.74 Å]", "Am": "6 I (2 at 3.19 and 4 at 3.24 Å) [AmI₆ octahedron, angles 87 to 93°]", "I1": "2 Am at 3.19 Å (150° apart) and 2 Cs at 3.83 Å", "I2": "2 Am at 3.24 Å (93° apart) and 3 Cs (2 at 3.88 and 1 at 4.01 Å)"}, "lowest_mixture_of_other_formulas": [{"formula": "CsAm2I5", "space_group": "P2_1/c", "share_of_atoms": 0.8, "formation_energy_eV_per_atom": -1.695, "structure_is_by_analogy": true}, {"formula": "CsI", "space_group": "Pm-3m", "share_of_atoms": 0.2, "formation_energy_eV_per_atom": -1.802, "structure_is_from": "the Materials Project"}], "energy_above_that_mixture_meV_per_atom": 6}, "structure": {"cell": {"a": 4.711, "b": 15.523, "c": 12.336}, "sites": [["Cs", "4c", 0, 0.2521, 0.25], ["Am", "4a", 0, 0, 0], ["I", "4c", 0, 0.9468, 0.25], ["I", "8f", 0, 0.3612, 0.5445]], "relaxed_in": "r²SCAN+rVV10", "before_relaxation": {"source": "a guess, made by putting other elements into another crystal's structure, with its cell estimated from like compounds, by learned potentials and a fit to DFT's volumes", "space_group": "Cmcm", "cell": {"a": 4.779, "b": 16.019, "c": 12.099}, "sites": [["Cs", "4c", 0, 0.252, 0.25], ["Am", "4a", 0, 0, 0], ["I", "4c", 0, 0.9372, 0.25], ["I", "8f", 0, 0.3686, 0.549]]}}, "notes_on_the_results": {"notes": ["Through its 6 I, Am shares edges with 2 Am, and corners with 2 Am (Am–I–Am 150°). That count leaves out Cs.", "The formation energy is relative to bcc Cs, double hcp Am (antiferromagnetic in r²SCAN+rVV10, unlike the real metal) and solid I₂.", "Another structure of this formula, one built by analogy with a form of CsCaI₃, in space group Pnma, lies 14 meV per atom above the crystal.", "The relaxed crystal is itself among the listed phases, one built by analogy with a form of CsSrI₃.", "The magnetic order is undecided, since the lowest states are too close to rank with confidence.", "The gap depends on the order: in r²SCAN+rVV10 and on the same k-points, another state, with opposed spins and no net moment, has a gap that is 0.15 eV wider.", "The band gap is indirect, from Γ to the zone-boundary point k = (0, 1, 0). Both edges of the gap belong to the majority spin. The least direct gap within one spin lies at the zone-boundary point k = (0, 1, 0). r²SCAN puts the filled 5f levels of americium too high and the empty ones too low, so the real gap may be much wider than r²SCAN's, as it was by 1.5 to 2 eV in our tests of three dioxides. Here k is in the reciprocal axes of the conventional cell."]}, "run_times": {"relaxation_and_ground_state": ["r²SCAN+rVV10 single point, 7 runs (spin-polarised): from 66 s (10 atoms, 48 k-points, light settings) to 2.9 min (20 atoms, 12 k-points, light settings) on 4 vCPUs (Intel Xeon), summing to 14 min.", "r²SCAN+rVV10 single point, 8 runs (spin-polarised): from 15 s (20 atoms, 12 k-points, light settings) to 3.0 min (40 atoms, 24 k-points, light settings) on 16 vCPUs, summing to 8.9 min.", "r²SCAN+rVV10 relaxation, 4 runs (spin-polarised): from 98 s (10 atoms, 96 k-points, 2 steps) to 2.8 min (10 atoms, 48 k-points, 9 steps) on 16 vCPUs, summing to 9.2 min.", "r²SCAN+rVV10 single point with band energies, 2 runs (10 atoms, 96 k-points, spin-polarised): 38 s (bands at 82 k-points) and 44 s (bands at 10 k-points) on 16 vCPUs (AMD EPYC).", "r²SCAN+rVV10 single point with band energies (10 atoms, 24 k-points, bands at 9 k-points, spin-polarised): 2.5 min on 4 vCPUs (Intel Xeon).", "r²SCAN+rVV10+SOC single point with band energies, 2 runs (10 atoms, 24 k-points): 3.9 min (with a search for the band edges over many further k-points) and 4.2 min (bands at 9 k-points) on 16 vCPUs.", "Together these used 8.4 vCPU-hours."]}}